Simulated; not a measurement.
{"formula": "EuHBr", "space_group": "P4/nmm", "property": "orbital make-up of the electronic states", "method": {"name": "r²SCAN, with Löwdin's projections of the states", "program": "our DFT code", "known_error": "In our tests on 61 crystals, our DFT code and VASP agreed within 0.05 eV on a centre and 1 point on a share nine times in ten, but another choice of orbitals often changes a share by 10 to 60% of itself, and typically moves a centre by 0.1 eV, or by 0.3 for an early metal's d and 0.7 for a metal's p."}, "notes": ["Our DFT code projects the states on free atoms' orbitals, made orthogonal by Löwdin's method, and our own script averages over energy, so counts and shares are approximate.", "A shell's centre is the mean energy of the middle 80% of its filled states, over all its element's atoms, and its marks are the means around their 10% and 90% points. Its count includes its share of the bonds, so a formally empty shell has one too.", "Energies are from the valence-band top, and states are counted down to −12 eV, or −17 for Eu 5d and Br 4p. A shell may have gaps between its marks, so its centre is a mean and needn't be a level. Weight in a distant band can pull a mark far out, and the centre too.", "The shares of the highest filled and the lowest empty state are means over any states that are degenerate with them. Those within 0.3 eV can differ, since a flatter band nearby can outweigh that state.", "The rest of the states lies in shells that aren't named, such as most elements' outer s, or in no orbital, as between the atoms. Most metals' empty p shells aren't projected on, so their neighbours' counts and shares take in part of that weight.", "The d shell of Eu is wide enough to take in part of the neighbours' states, so its weight in the filled states can be too high.", "These states are calculated without spin–orbit coupling, which would split Br 4p and Eu 4f.", "The remaining notes are on the crystal's structure and ground state.", "r²SCAN can make the volume of a compound of divalent Eu 5% too small.", "r²SCAN puts europium's filled 4f states too high, so the real gap may be much wider than r²SCAN's.", "r²SCAN can choose the wrong magnetic order, or give one to a crystal that really has none."], "structure": {"origin_choice": 2, "cell": {"a": 4.138, "c": 7.271}, "sites": [["Eu", "2c", 0.25, 0.25, 0.1841], ["H", "2a", 0.75, 0.25, 0], ["Br", "2c", 0.25, 0.25, 0.6541]], "relaxed_in": "r²SCAN", "starting_structure": "a calculated one from the Open Quantum Materials Database"}, "values": {"filled_shells": {"Eu 5d": {"electrons_per_atom": 1.2, "centre_eV": -4.63, "lower_mark_eV": -6.5, "upper_mark_eV": -2.9}, "Eu 4f": {"electrons_per_atom": 7.0, "centre_eV": -0.12, "lower_mark_eV": -0.2, "upper_mark_eV": 0.0}, "H 1s": {"electrons_per_atom": 1.2, "centre_eV": -4.03, "lower_mark_eV": -5.8, "upper_mark_eV": -3.5}, "Br 4p": {"electrons_per_atom": 5.3, "centre_eV": -5.14, "lower_mark_eV": -6.2, "upper_mark_eV": -4.0}}, "shares_within_0.3_eV_of_the_valence_band_top_percent": {"Eu 4f": 99, "Eu 5d": 1}, "shares_within_0.3_eV_of_the_conduction_band_bottom_percent": {"Eu 5d": 86, "Eu 4f": 10, "Br 4p": 1, "the rest": 3}, "shares_of_the_highest_filled_state_percent": {"Eu 4f": 96, "Br 4p": 2, "H 1s": 1, "Eu 5d": 1, "the rest": 1}, "shares_of_the_lowest_empty_state_percent": {"Eu 5d": 82, "Eu 4f": 14, "the rest": 4}, "other_spins_edge_below_the_valence_band_top_eV": 2.93, "other_spins_edge_above_the_conduction_band_bottom_eV": 0.47, "top_and_bottom_have_opposite_spins": false}, "ground_state": {"method": "r²SCAN", "program": "our DFT code", "energy_above_hull_meV_per_atom": 0, "magnetic_order": "ferromagnetic"}, "run_times": {"this_property": ["Our DFT code, r²SCAN single point with density of states (6 atoms, 196 k-points, 1,568-point k-mesh for the density of states, spin-polarised): 13 s on 16 vCPUs (AMD EPYC)."]}}